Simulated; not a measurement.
{"formula": "In5Ga4Bi2", "space_group": "C2/m", "property": "plasma frequency and Fermi velocity", "method": {"name": "r²SCAN", "program": "The DFT code and BoltzTraP2 26.3.1", "known_error": "In our tests on 28 metals, its plasma frequencies missed the measured ones by 13% in the median and were mostly too high, most of all in the magnets Fe and FeSn, at 1.7 and 2.6 times the measured."}, "notes": ["BoltzTraP2 interpolated the bands from 11706 irreducible k-points. The sums over the Fermi surface are at 300 K, without spin–orbit coupling. The plasma frequency is Drude's, unscreened. All electrons are taken to have one mean free path λ, which isn't calculated. Correlations that make electrons heavier are left out."], "caution": "The crystal's structure or ground state is in some doubt; see the notes after the results.", "values": {"plasma_frequency_eV": 4.77, "rms_fermi_velocity_1e5_m_per_s": 8.22, "resistivity_times_mean_free_path_1e-16_ohm_m2": 18.8, "lowest_plasma_frequency_eV": 4.07, "highest_plasma_frequency_eV": 5.13, "resistivity_times_mean_free_path_along_best_axis_1e-16_ohm_m2": 16.5, "resistivity_times_mean_free_path_along_worst_axis_1e-16_ohm_m2": 24.0}, "structure": {"cell": {"a": 24.545, "b": 4.409, "c": 5.334, "beta": 92.28}, "sites": [["In", "2a", 0, 0, 0], ["In", "4i", 0.3118, 0, 0.5659], ["In", "4i", 0.3951, 0, 0.0159], ["Ga", "4i", 0.0833, 0, 0.6214], ["Ga", "4i", 0.4516, 0, 0.5758], ["Bi", "4i", 0.1973, 0, 0.8534]], "relaxed_in": "r²SCAN", "starting_structure": "a calculated one from the Alexandria database"}, "ground_state": {"method": "r²SCAN", "program": "dft", "energy_above_hull_meV_per_atom": 101, "magnetic_order": "none"}, "notes_on_the_results": {"notes": ["The plasma frequency is 5.13 eV along b, 5.04 at 13° from [10−1] and 4.07 at 25° from the normal to the ab plane, with a root mean square of 4.77. On their own k-mesh, these sums have 0.34 states per eV and atom at the Fermi level.", "The resistivity times λ is 16.5 × 10⁻¹⁶ Ω m² along b, 17.4 at 19° from [10−1] and 24.0 at 31° from the normal to the ab plane, with a harmonic mean of 18.8.", "The remaining notes are on the crystal's structure and ground state.", "The crystal's relaxation moved far from the starting structure.", "Started from a learned potential's guess instead, DFT relaxes the crystal into another form, with space group C2/m and 25.96 Å³ per atom, which is 7 meV per atom lower, and which the energy above the hull doesn't count."]}, "run_times": {"this_property": ["r²SCAN single point with band energies, 18 runs (11 atoms, 160 k-points): from 8 s (bands at 195 k-points) to 1.7 min (bands at 1,951 k-points) on 16 vCPUs, summing to 12 min.", "BoltzTraP2, band interpolation and Boltzmann transport, 4 runs (11 atoms): from 8 s (7 bands, 85 irreducible k-points) to 13 s (8 bands, 1,498 irreducible k-points) on 4 vCPUs (AMD EPYC), summing to 40 s.", "BoltzTraP2, band interpolation and Boltzmann transport, 2 runs (11 atoms, 8 bands): 45 s (4,424 irreducible k-points) and 7.4 min (11,706 irreducible k-points) on 32 vCPUs (AMD EPYC).", "Together these used 7.5 vCPU-hours."]}}